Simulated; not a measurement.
{"formula": "Sr3Au2Bi2", "space_group": "C2/m", "property": "Mössbauer parameters", "of": {"nucleus": "197Au"}, "method": {"name": "r²SCAN+rVV10", "program": "dft", "known_error": "Those of linear gold(I) were 11 to 38% too small, and those of square-planar gold(III) up to 1.9 mm/s off, most of all where the measured one is near zero."}, "notes": ["Spin–orbit coupling is left out, which can move the gradients at and beside Au and Bi. In our tests it moved some heavy elements' by next to nothing, and Bi's in Bi₂Se₃ by over half.", "The line was fitted to shifts from −1.47 to +2.45 mm/s, so one outside that range may be further off."], "structure": {"cell": {"a": 11.818, "b": 4.77, "c": 8.155, "beta": 108.87}, "sites": [["Sr", "2a", 0, 0, 0], ["Sr", "4i", 0.1664, 0, 0.6554], ["Au", "4i", 0.3101, 0, 0.0557], ["Bi", "4i", 0.4517, 0, 0.6692]], "relaxed_in": "r²SCAN+rVV10", "starting_structure": "a calculated one from the Alexandria database"}, "values": {"sites": {"Au": {"isomer_shift_mm_per_s": null, "quadrupole_splitting_mm_per_s": 3.69, "Vzz_1e21_V_per_m2": 34.7, "asymmetry": 0.02, "Vzz_axis": "at 89° to its shortest bond (to Au)"}}}, "ground_state": {"method": "r²SCAN+rVV10", "program": "dft", "energy_above_hull_meV_per_atom": 56, "magnetic_order": "none"}, "notes_on_the_results": {"notes": ["The parameters are for atoms at rest. Velocities are for the γ ray of 77.3 keV. The splitting has the sign of eQVzz, for the ground level's tabulated quadrupole moment Q of +547 mb (Stone, IAEA, INDC(NDS)-0833, 2021).", "At Au the isomer shift comes out as +4.32 mm/s.", "By Löwdin's projections in the DFT code, Au's d orbitals hold 9.71 electrons, and dxy + dx²−y² − (dxz + dyz)/2 − dz² is 0.00, with z along the axis of Vzz. These counts move charge from anions to cations, so they compare only between sites with like neighbours, and to about 0.03 electron. A positive imbalance makes Vzz more positive, but uneven p orbitals, which aren't counted, often outweigh it.", "The isomer shift is against a source in Pt, from the density at the nucleus by a straight line that is fitted to the measured shifts of 12 sites. It misses those by nearly a fifth of their range, so the shift isn't given as a value."]}, "run_times": {"this_property": ["r²SCAN+rVV10 single point with electric field gradients (7 atoms, 1,920 k-points): 44 s on 16 vCPUs (Intel Xeon).", "r²SCAN+rVV10 single point with electric field gradients on a coarser k-mesh as a check (7 atoms, 972 k-points): 88 s on 4 vCPUs (Intel Xeon).", "r²SCAN+rVV10 single point (7 atoms, 480 k-points): 13 s on 16 vCPUs (AMD EPYC).", "Together these used 21 vCPU-minutes."]}}